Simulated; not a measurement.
{"property": "XPS core-level shifts at a defect", "host": "4H-SiC", "formula": "SiC", "space_group": "P6_3mc", "defect": "F on a site of C next to Si on a site of C", "symbol": "F_C–Si_C(+1)", "charge": 1, "series": ["Core-level shifts of F in 4H-SiC", "Core-level shifts of the host's atoms around a guest on a site of C next to Si on a site of C in 4H-SiC"], "method": "Every value is calculated by DFT, and not measured, in the plane-wave PAW program VASP 6.6.1. The cell has 160 sites, on a lattice from r²SCAN in our DFT code, with one mean-value k-point, a cutoff of 410 eV and the PAW files C, F and Si_GW. The start is the lowest state of this charge in an earlier search of many sites, shapes and spins, in r²SCAN and HSE06. Its relaxation is in the meta-GGA r²SCAN, as a closed shell. That state's bonds, charges and core levels are used to choose at most three atoms, within 5.5 Å of the defect. On that structure, r²SCAN, the screened hybrid HSE06 and the GGA PBEsol give each one's binding energy as the difference of two total energies (ΔSCF), without and with a whole core hole. Its electron leaves the cell, the valence electrons relax, and the atoms and the other core electrons are held. The hole has no spin, and there is no spin–orbit coupling. Such an energy holds a constant of the PAW file, so only its shift is given, from a reference in the same supercell. Our own code aligns each cell with the perfect one by its far atoms' core levels, and takes out the potential of a charged defect's images, as Kumagai and Oba's point charges (Phys. Rev. B 89, 195205) in the crystal's calculated static permittivity. Bader charges are from critic2, with the smooth valence density summed in the whole density's basins, so they can differ from all-electron ones. The warm-ups start from neutral atoms' density, which in a charged cell draws a harmless warning from VASP's mixer (BRMIX).", "definitions": "A positive shift is to a higher binding energy. It's that between two peaks of one sample, with one Fermi level, in the limit of few defects. A defect that moves the Fermi level also moves all the peaks together, which isn't counted. A charged defect's own potential is counted, with no screening by free carriers or by a nearby defect of the other sign. The initial-state part is from the Kohn–Sham core level in the ground state, and the screening part is the rest, which is negative where the electrons screen the hole better than at the reference. The final state is the one that an SCF with a closed shell reached, and there are no satellites, widths or intensities. Few atoms lie beside a dilute defect, so a shift doesn't show that its peak could be seen. A small v is a vacancy.", "lab_check": "This method missed its lab check, whose mark was a mean miss of 25%. On 36 shifts of a host's atom with one or two known bonds changed, r²SCAN's mean miss was 0.63 eV, or 56% of the measured shifts' mean size (59% in HSE06 and 52% in PBEsol). Of the 34 that were measured at 0.3 eV or more, it gave 33 the right sign and 1 almost no shift, but it gave the smaller shift of Si–H in silicon the wrong sign. All are lines of O, C, Si, Ge or As, so no metal's line was checked, and none was measured at a lone defect in a bulk crystal. They are of the same bond at a surface, at an interface or in a film, where its strain, screening and charge differ. Our shift was too large in 13 of the 14 where our defect was charged (mostly O–H), and too small in 15 of the 22 where it was neutral. On 6 shifts between two forms of a guest, mostly in heavily doped or implanted samples, r²SCAN's mean miss was 2.55 eV (89%), with every sign right. Most of that miss is from two shifts in SiO₂ between forms of opposite charge, which it made about 2.5 times too large.", "known_error": "In our tests in r²SCAN, a cell about twice as large moved 35 shifts at 16 charged defects by a mean 0.02 eV (1.5% of their mean size) and at most 0.08, and 12 shifts at 6 neutral ones by a mean 0.04 eV (6%) and at most 0.15, at a deep defect in silicon. A cutoff of 600 eV with harder PAW files for the light elements moved 20 shifts by a mean 0.01 eV (0.7%). Like atoms' core levels in the perfect cells differ by up to 0.04 eV, and mostly by under 0.01, so a shift of under 0.1 eV means little. Searching 61 defects again, with three times the random moves, found a lower state at 7 of their 183 stable charges (4%).", "notes": ["In our tests on a few gas molecules, the frozen core of this PAW file for Si made Si 2p shifts about 10% larger than all-electron ΔSCF's in PySCF with bonds to F or Cl, and about 20% with bonds to O."], "lines": [{"line": "F 1s", "atom": "F1", "which": "the defect's own F", "neighbours_in_r²SCAN": "2 Si at 1.79 to 1.80 Å", "against": "the line of F_C(+1) in the same crystal", "shift_eV": {"r²SCAN": 0.05, "HSE06": 0.06, "PBEsol": 0.03}, "agreement_between_methods": "The three methods agree that it's within 0.1 eV of zero. They span 0.03 eV.", "parts_in_r²SCAN_eV": {"initial_state": 0.03, "screening": 0.02}, "alignment_and_images_included_in_r²SCAN_eV": 0.05, "reference_sites_in_r²SCAN": [{"neighbours": "2 Si at 1.79 to 1.80 Å", "Bader_charge_e": -0.99}]}, {"line": "Si 2p", "atom": "Si2", "which": "part of the defect itself, on no site of Si's own or sharing one", "neighbours_in_r²SCAN": "4 Si at 2.17 to 2.21 Å", "against": "the mean line of Si's sites in the perfect crystal", "shift_eV": {"r²SCAN": -2.42, "HSE06": -2.37, "PBEsol": -2.15}, "agreement_between_methods": "The three methods agree on the sign. They span 0.27 eV, or 12% of their mean size.", "parts_in_r²SCAN_eV": {"initial_state": -2.06, "screening": -0.36}, "alignment_and_images_included_in_r²SCAN_eV": 0.39, "reference_sites_in_r²SCAN": [{"share": 0.5, "neighbours": "4 C at 1.88 to 1.89 Å", "Bader_charge_e": 2.74, "shift_from_the_mean_eV": -0.02}, {"share": 0.5, "neighbours": "4 C at 1.89 to 1.90 Å", "Bader_charge_e": 2.73, "shift_from_the_mean_eV": 0.02}]}, {"line": "C 1s", "atom": "C18", "which": "of the C at and around the defect, the one with the largest initial-state shift, which is on or near a site of its own, 3.2 Å from the nearest part of the defect", "neighbours_in_r²SCAN": "4 Si at 1.86 to 1.92 Å", "against": "the line of C on the same kind of site in the perfect crystal", "shift_eV": {"r²SCAN": 0.86, "HSE06": 0.87, "PBEsol": 0.82}, "shift_from_the_mean_line_of_all_its_sites_eV": {"r²SCAN": 0.83, "HSE06": 0.85, "PBEsol": 0.79}, "agreement_between_methods": "The three methods agree on the sign. They span 0.05 eV, or 6% of their mean size.", "parts_in_r²SCAN_eV": {"initial_state": 0.93, "screening": -0.07}, "alignment_and_images_included_in_r²SCAN_eV": 0.37, "reference_sites_in_r²SCAN": [{"is_this_atom's": true, "share": 0.5, "neighbours": "4 Si at 1.88 to 1.90 Å", "Bader_charge_e": -2.73, "shift_from_the_mean_eV": -0.03}, {"share": 0.5, "neighbours": "4 Si at 1.89 Å", "Bader_charge_e": -2.73, "shift_from_the_mean_eV": 0.03}]}], "structure_in_r²SCAN": {"shape": "One F lies 0.88 Å from a 4-fold site of C, with 2 Si at 1.79 to 1.80 Å. One Si lies on a 4-fold site of C, with 4 Si at 2.17 to 2.21 Å. Those two atoms are 2.98 Å apart. Of the host's other atoms, these have drawn together: Si–Si from 3.08 to 2.53 Å. The site of C that holds F is of kind 2 of 2, which has 4 Si at 1.89 Å in the perfect crystal. The site of C that holds Si is of kind 2 of 2, which has 4 Si at 1.89 Å in the perfect crystal.", "largest_force_eV_per_Å": 0.03, "triplet_above_the_closed_shell_at_this_structure_and_k_point_eV": 2.7, "nearest_and_most_shifted_atoms": {"columns": "atom, x, y and z (Å from the defect's middle), and initial-state shift (eV; C 1s, F 1s and Si 2p) from its own site in the perfect crystal, or for one of the defect's own atoms from its reference", "rows": ["F1 0.386 1.416 -0.269 +0.03", "Si2 -0.386 -1.416 0.269 -2.06", "Si3 -0.808 2.072 0.899 +1.51", "Si4 0.904 1.094 -1.967 +1.48", "Si5 -0.546 -1.602 -1.886 -0.13", "Si6 -2.276 -0.608 0.963 -0.18", "Si7 1.439 -0.463 1.073 -0.22", "Si8 -0.513 -3.517 0.953 -0.20", "C9 0.966 2.874 -2.331 +0.39", "C10 -0.600 3.761 0.241 +0.43", "Si11 2.632 1.772 1.005 +0.40", "C12 -0.614 0.198 -2.406 +0.37", "C13 -2.213 1.122 0.233 +0.40", "Si14 -0.583 3.743 -1.665 +0.47", "Si15 -2.140 1.064 -1.674 +0.51", "C16 2.473 3.576 0.263 +0.75", "C17 2.489 0.187 -2.224 +0.88", "C18 -0.533 1.920 2.736 +0.93", "Si19 2.525 0.164 -4.175 +0.57"]}, "references": {"F_C(+1)": "One F lies 0.86 Å from a 4-fold site of C, with 2 Si at 1.79 to 1.80 Å. The site of C that holds F is of kind 2 of 2, which has 4 Si at 1.89 Å in the perfect crystal."}, "primitive_cell_Å": ["3.0779 0.0000 0.0000", "-1.5390 2.6655 0.0000", "0.0000 0.0000 10.0772"], "supercell_matrix": [[0, 4, 0], [2, -1, -1], [-5, -2, 0]], "nearest_image_Å": 12.3}, "run_times": ["r²SCAN relaxation in VASP, with core levels and a triplet's single point, 2 runs (160 atoms): 376 to 634 s each on 16 vCPUs (AMD EPYC).", "r²SCAN relaxation of the perfect cell in VASP, with core levels and Bader charges (160 atoms): 369 s on 16 vCPUs (AMD EPYC).", "r²SCAN single point in VASP, and its Bader charges in critic2, 3 runs (160 atoms): 179 to 228 s each on 16 vCPUs (AMD EPYC, Intel Xeon).", "r²SCAN single points without a core hole and with each, in VASP, from a semilocal warm-up, 4 runs (160 atoms): 379 to 752 s each on 16 vCPUs (AMD EPYC, Intel Xeon).", "HSE06 single point without a core hole, in VASP, from a semilocal warm-up, 3 runs (160 atoms): 336 to 789 s each on 16 vCPUs (AMD EPYC, Intel Xeon).", "HSE06 single point with a core hole, in VASP, from a semilocal warm-up, 8 runs (160 atoms): 397 to 755 s each on 16 vCPUs (AMD EPYC).", "PBEsol single points without a core hole and with each, in VASP, from a semilocal warm-up, 4 runs (160 atoms): 191 to 367 s each on 16 vCPUs (AMD EPYC).", "PBEsol single point without a core hole, in VASP, from a semilocal warm-up (160 atoms): 72 s on 16 vCPUs (AMD EPYC)."]}